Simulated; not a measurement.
{"formula": "PdSn4P2", "space_group": "P2/m", "property": "electric field gradients and quadrupole couplings", "method": {"name": "r²SCAN+rVV10", "program": "dft", "known_error": "In our tests on 74 crystals, 83 quadrupole couplings of various elements lay typically 10% from the measured ones, and within 25% four times in five, though small ones can be far off."}, "notes": ["The gradients are for atoms at rest. Vzz is the tensor's principal value of largest size. A site's number counts its element's sites in the structure's order.", "Spin–orbit coupling is left out, which can move the gradients at and beside Sn. In our tests it moved some heavy elements' by next to nothing, and Bi's in Bi₂Se₃ by over half."], "caution": "Some of these results are doubtful; see the notes after them.", "values": {"sites": {"Pd": {"Vzz_1e21_V_per_m2": null}, "Sn1": {"Vzz_1e21_V_per_m2": -14.5, "asymmetry": 0.73}, "Sn2": {"Vzz_1e21_V_per_m2": 13.3, "asymmetry": 0.06}, "P": {"Vzz_1e21_V_per_m2": -1.05, "asymmetry": 0.63, "Vzz_axis": "at 83° to its shortest bond (to Sn)"}}}, "structure": {"cell": {"a": 6.764, "b": 3.946, "c": 7.265, "beta": 115.74}, "sites": [["Pd", "1a", 0, 0, 0], ["Sn", "2m", 0.2798, 0, 0.8381], ["Sn", "2n", 0.2332, 0.5, 0.2498], ["P", "2n", 0.3391, 0.5, 0.6416]], "relaxed_in": "r²SCAN+rVV10", "starting_structure": "a calculated one from the Alexandria database"}, "ground_state": {"method": "r²SCAN+rVV10", "program": "dft", "energy_above_hull_meV_per_atom": 31, "magnetic_order": "none"}, "notes_on_the_results": {"notes": ["In 10²¹ V/m², Vzz comes out as +3.05 (asymmetry 0.06) at Pd. That isn't given as a value, since it's what is left of large parts that cancel, on which our codes have disagreed.", "By Löwdin's projections, P's p orbital along the axis of Vzz holds 1.28 electrons, and the two across it 1.21 each on average. These counts move charge from anions to cations, so they compare only between sites with like neighbours, and to about 0.03 electron. In our tests an imbalance of under 0.2 electron followed the gradient poorly.", "At Sn1 and Sn2, a coarser mesh of k-points may change the gradient by up to a quarter, or by 0.04 × 10²¹ V/m² where it is small."]}, "run_times": {"this_property": ["r²SCAN+rVV10 single point with electric field gradients, 2 runs (7 atoms): 12 s (1,056 k-points) and 26 s (2,380 k-points) on 16 vCPUs (AMD EPYC).", "r²SCAN+rVV10 single point (7 atoms, 560 k-points): 11 s on 16 vCPUs (AMD EPYC).", "Together these used 13 vCPU-minutes."]}}